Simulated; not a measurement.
{"formula": "LiMnCr2F8", "space_group": "Cmm2", "property": "refractive index and optical absorption", "method": {"name": "r²SCAN+U by independent particles, moved to HSE06's gap, without excitons, local fields, phonons or spin–orbit coupling", "program": "dft", "known_error": "We have no test on magnets, and in our tests on 54 other crystals with direct gaps over 1.2 eV, it missed the refractive index measured below the gap by 3% on average."}, "notes": ["The onsets share the error of HSE06's gap. In our tests on 44 magnetic insulators of 3d metals, HSE06 missed the measured gap, mostly an edge of absorption, by 0.7 eV on average, and was usually too wide.", "Coordinates of k are in the reciprocal axes of the conventional cell.", "The remaining notes are on the crystal's structure and ground state.", "In our tests on five chlorides and bromides, the gap in r²SCAN with a U was up to 1.5 eV too narrow. We have tested no fluoride, whose gap may be several eV too narrow.", "r²SCAN+U can choose the wrong magnetic order, or give one to a crystal that really has none.", "With a U, an order of the d orbitals can distort a crystal far more than it really does."], "caution": "Some of these results are doubtful; see the notes after them.", "structure": {"cell": {"a": 6.527, "b": 6.736, "c": 6.441}, "sites": [["Li", "2a", 0, 0, 0], ["Mn", "2a", 0, 0, 0.4962], ["Cr", "2b", 0, 0.5, 0.2399], ["Cr", "2b", 0, 0.5, 0.7548], ["F", "4d", 0.2005, 0, 0.7514], ["F", "4d", 0.2074, 0, 0.2436], ["F", "4e", 0, 0.3081, 0.0235], ["F", "4e", 0, 0.3143, 0.4719]], "relaxed_in": "r²SCAN+U (U = 1.7 eV on Mn and 1 eV on Cr)", "starting_structure": "a calculated one from the Alexandria database"}, "values": {"refractive_index_at_long_wavelengths": 1.55, "electronic_permittivity": 2.4, "refractive_index_at_589_nm": 1.59, "refractive_index_at_589_nm_by_polarisation": {"along a": 1.54, "along b": 1.52, "along c": 1.69}, "birefringence_at_long_wavelengths": 0.097, "birefringence_at_589_nm": 0.164, "abbe_number": 10, "onset_of_direct_absorption_at_1_per_μm_eV": 2.91, "onset_above_band_gap_eV": 0.04, "onset_of_direct_absorption_at_10_per_μm_eV": 2.94, "direct_absorption_at_589_nm_per_μm": 0, "efficiency_of_an_ideal_solar_cell_0.5_μm_thick_by_direct_absorption_percent": 3.3}, "ground_state": {"method": "r²SCAN+U", "program": "dft", "energy_above_hull_meV_per_atom": 24, "magnetic_order": "ferrimagnetic"}, "notes_on_the_results": {"notes": ["Every transition is moved up by 1.52 eV, which makes the least direct gap 2.88 eV, as in HSE06. That is also its band gap, to within 0.02 eV.", "The transition across r²SCAN+U's least direct gap, at the zone-boundary point k = (0, 1, 0), is forbidden or nearly so: its Kane energy 2|p|²/m is under 0.01 eV. No transition at that point up to 3.0 eV higher has a mean Kane energy of 1 eV. But absorption is strong just above that gap, so the transition across the least direct gap doesn't describe the edge.", "Some polarisation reaches 1 per μm at 2.90 eV, but from 3.17 to 3.92 eV none does, and only at 4.24 eV do they all. By axis, it is first reached at 4.19 eV along a, 2.97 eV along b and 2.90 eV along c. In between, the strongest absorption falls back to 0.00 per μm, at 3.50 eV.", "Up to 10 eV, the mean ε₂, smoothed by 0.1 eV, has 6 peaks, of which the lowest in energy and the most prominent are 1.3 at 3.0 eV, 0.21 at 4.2 eV, 0.68 at 6.8 eV and 2.4 at 9.6 eV.", "Sunlight (AM1.5G) offers 2.6 mA/cm² above the band gap of 2.86 eV, of which a film 500 nm thick on a mirror, with no reflection at its front, absorbs 1.4. With only the radiative loss of a perfect absorber with that gap, a film's efficiency would be 3.3%. That is as uncertain as the absorption near the edge.", "The shift exceeds the gap that it corrects, so the strength of the absorption near the edge is uncertain. Where that absorption is strong, the index is uncertain too, even at long wavelengths. In a magnet one shift for all transitions is crude, and those within an ion's own shell, which colour many such crystals, are missing.", "A weaker band lies below the main absorption, and the onset at 1 per μm may be either's.", "The remaining notes are on the crystal's structure and ground state.", "The crystal's relaxation began in space group Cmmm with 12 atoms in the primitive cell, and didn't keep that symmetry.", "The lowest calculated mixture of competing phases rests on the fitted energy of Cr, with which that metal's compounds are usually off by 0.1 eV for each of its atoms, and seldom by over 0.3. Alloys and other metal-rich compounds of Cr are left out in r²SCAN+U, and one of them might lower the mixture."]}, "run_times": {"this_property": ["HSE06 single point with band energies (12 atoms, 64 k-points, bands at 1 k-point, spin-polarised): 51 s on 16 vCPUs (Intel Xeon).", "r²SCAN+U single point with independent-particle optics (12 atoms, 256 k-points, 100 bands, k·p interpolation between the k-points, spin-polarised): 3.2 min on 4 vCPUs (Intel Xeon).", "r²SCAN+U single point with independent-particle optics (12 atoms, 256 k-points, 1 k-point for the optics, 31 empty bands, spin-polarised): 2.9 min on 4 vCPUs (Intel Xeon).", "Together these used 38 vCPU-minutes."]}}